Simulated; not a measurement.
{"material": "amorphous Zr₁O₁.₄₅N₀.₃₆ on Ge", "family": "amorphous insulators on silicon, germanium and other cubic channels", "design": {"channel": "Ge", "host": "Zr", "guest": null, "share": 0.3, "nitrogen": 0.2}, "what": "one periodic stack of amorphous Zr₁O₁.₄₅N₀.₃₆ and Ge(001), with two interfaces", "formula": "Zr45Ge88N20O76", "method": "A stack is periodic, with two abrupt interfaces on Ge(001), and has no native oxide, interlayer, hydrogen or fixed charge. The insulator has just enough extra anions to take the electrons of the faces' cut bonds. The insulator was melted and quenched between the faces by the learned potential PET-MAD, with every mass set to 25 u, under restraints that keep the channel whole, its back bonds free of anions, the anions apart and the film unpolarised. Then r²SCAN relaxed it for up to about eight steps at one k-point, with the channel's inner planes held, and lined up the two sides by the potentials at their atoms. The insulator's edges are medians over 6 cells of the glass alone, which PET-MAD quenched and r²SCAN relaxed. They are from PBE0 with 1/ε∞ of exact exchange, in one snapshot of PET-MAD's zero-point and 300 K vibrations. The channel's edges are HSE06's at r²SCAN's lattice, with the valence edge raised as spin–orbit coupling raises r²SCAN's. The code is our DFT code, but for the channel's lattice and spin–orbit shift and the glass's ε∞, which are VASP's.", "check_against_measurements": {"summary": "This method failed its check, against internal photoemission from one group on 12 channels and photoemission from seven groups on silicon. Between channels, a change in the insulator's conduction edge over the channel's valence edge was 0.68 eV off (root mean square), where 0.5 was allowed and predicting no change gives 0.70. A change of insulator was 0.69 eV off for electrons, against 0.64, and 0.87 for holes, against 0.92. Without silica, both were about twice as far off as predicting no change. Against internal photoemission, the conduction edges of insulators other than silica lay 0.5 eV too low on silicon, on average, and 0.5 eV too high on germanium. Barriers for holes were 0.7 eV too high on average, and Al₂O₃'s and HfO₂'s on silicon 0.9 to 2.3 eV too high. Nine of the alloy channels weren't compared, SiGe among them. The channel's gap, which the barrier for electrons subtracts, is unchecked, as are the density, the permittivity and the bonds.", "properties": {}}, "caveats": ["The potential feels no long-range field, and it sets where the ions near the interface end up, and so the interface's dipole. Melting eight pairs again in r²SCAN moved their mean barriers by up to 0.7 eV, and the standard errors leave that out.", "A stack has a gap if r²SCAN gives it over 0.3 eV at its one k-point. The others are averaged in, and the mean is unsound if they are the majority.", "By our own rule, a cell is partly crystallised if its cations' strongest Bragg peak is over half a perfect crystal's. Glassy ones have 0.15 to 0.4 of it, and some lie between.", "The hybrid's gaps of these glasses can miss those of real films by about 2 eV either way. Silica's is 9.9 eV against a measured 8.9 (Afanas'ev and Stesmans, 2000)."], "this_stack": {"electron_barrier_ev": 1.649, "hole_barrier_ev": 1.873, "r2scan_gap_at_one_k_point_ev": 0.539}, "mean_of_all_stacks": {"electron_barrier_ev": 1.757, "hole_barrier_ev": 1.764, "percent_with_a_gap": 70.0}, "partly_crystallised": false, "strongest_bragg_peak_of_the_cations": 0.204, "mean_atom_of_the_channel_faces": {"bonds_to_insulator_anions": 2.062, "bonds_to_insulator_cations": 0.0, "bonds_along_the_face": 0.0, "share_with_under_four_bonds": 0.062}, "largest_force_left_ev_angstrom": 0.496, "quench_ps": 13.8, "structure_from_learned_potential": {"lattice_angstrom": [[11.361, 0.0, 0.0], [0.0, 11.361, 0.0], [0.0, 0.0, 30.261]], "sites_fractional": [["Ge", 0.025, 0.011, 0.4743], ["Ge", 0.2364, 0.2432, 0.467], ["Ge", 0.0184, 0.5321, 0.4694], ["Ge", 0.2293, 0.7358, 0.4694], ["Ge", 0.5141, 0.024, 0.461], ["Ge", 0.7162, 0.2284, 0.4779], ["Ge", 0.5167, 0.4979, 0.4829], ["Ge", 0.7819, 0.7864, 0.4658], ["Ge", 0.1215, 0.3832, 0.4236], ["Ge", 0.3814, 0.1432, 0.4186], ["Ge", 0.1307, 0.8817, 0.4219], ["Ge", 0.3853, 0.6231, 0.4308], ["Ge", 0.6268, 0.3781, 0.427], ["Ge", 0.8794, 0.1314, 0.4308], ["Ge", 0.6335, 0.8851, 0.4203], ["Ge", 0.8798, 0.6342, 0.4213], ["Ge", 0.9976, 0.2533, 0.3782], ["Ge", 0.2565, 0.0062, 0.3759], ["Ge", 0.0045, 0.7569, 0.3749], ["Ge", 0.2569, 0.5039, 0.3786], ["Ge", 0.5081, 0.2627, 0.3744], ["Ge", 0.7606, 0.0097, 0.3764], ["Ge", 0.5027, 0.7504, 0.3787], ["Ge", 0.7523, 0.5017, 0.3781], ["Ge", 0.125, 0.125, 0.3285], ["Ge", 0.375, 0.375, 0.3285], ["Ge", 0.125, 0.625, 0.3285], ["Ge", 0.375, 0.875, 0.3285], ["Ge", 0.625, 0.125, 0.3285], ["Ge", 0.875, 0.375, 0.3285], ["Ge", 0.625, 0.625, 0.3285], ["Ge", 0.875, 0.875, 0.3285], ["Ge", 0.0, 0.0, 0.2816], ["Ge", 0.25, 0.25, 0.2816], ["Ge", 0.0, 0.5, 0.2816], ["Ge", 0.25, 0.75, 0.2816], ["Ge", 0.5, 0.0, 0.2816], ["Ge", 0.75, 0.25, 0.2816], ["Ge", 0.5, 0.5, 0.2816], ["Ge", 0.75, 0.75, 0.2816], ["Ge", 0.125, 0.375, 0.2346], ["Ge", 0.375, 0.125, 0.2346], ["Ge", 0.125, 0.875, 0.2346], ["Ge", 0.375, 0.625, 0.2346], ["Ge", 0.625, 0.375, 0.2346], ["Ge", 0.875, 0.125, 0.2346], ["Ge", 0.625, 0.875, 0.2346], ["Ge", 0.875, 0.625, 0.2346], ["Ge", 0.0, 0.25, 0.1877], ["Ge", 0.25, 0.0, 0.1877], ["Ge", 0.0, 0.75, 0.1877], ["Ge", 0.25, 0.5, 0.1877], ["Ge", 0.5, 0.25, 0.1877], ["Ge", 0.75, 0.0, 0.1877], ["Ge", 0.5, 0.75, 0.1877], ["Ge", 0.75, 0.5, 0.1877], ["Ge", 0.125, 0.125, 0.1408], ["Ge", 0.375, 0.375, 0.1408], ["Ge", 0.125, 0.625, 0.1408], ["Ge", 0.375, 0.875, 0.1408], ["Ge", 0.625, 0.125, 0.1408], ["Ge", 0.875, 0.375, 0.1408], ["Ge", 0.625, 0.625, 0.1408], ["Ge", 0.875, 0.875, 0.1408], ["Ge", 0.0014, 0.999, 0.0915], ["Ge", 0.2479, 0.252, 0.0917], ["Ge", 0.995, 0.5013, 0.092], ["Ge", 0.2513, 0.7509, 0.0934], ["Ge", 0.4959, 0.0011, 0.0911], ["Ge", 0.7571, 0.2453, 0.0937], ["Ge", 0.4984, 0.4975, 0.0918], ["Ge", 0.7472, 0.7561, 0.0956], ["Ge", 0.1127, 0.3679, 0.0438], ["Ge", 0.3718, 0.1295, 0.0428], ["Ge", 0.1273, 0.869, 0.0445], ["Ge", 0.3647, 0.6206, 0.0454], ["Ge", 0.6367, 0.3748, 0.0477], ["Ge", 0.8924, 0.1388, 0.0436], ["Ge", 0.629, 0.8759, 0.0459], ["Ge", 0.8815, 0.6486, 0.0488], ["Ge", 0.0337, 0.2493, 0.9759], ["Ge", 0.2248, 0.0211, 0.9965], ["Ge", 0.0094, 0.7448, 0.9906], ["Ge", 0.2205, 0.5077, 0.9967], ["Ge", 0.5363, 0.2264, 0.0013], ["Ge", 0.7515, 0.0142, 0.0005], ["Ge", 0.5179, 0.726, 0.0025], ["Ge", 0.741, 0.532, 0.006], ["N", 0.1019, 0.1009, 0.9705], ["N", 0.062, 0.354, 0.9261], ["O", 0.1542, 0.5445, 0.7232], ["N", 0.8075, 0.9534, 0.9482], ["Zr", 0.796, 0.4408, 0.6555], ["O", 0.2673, 0.0542, 0.5819], ["O", 0.0315, 0.7187, 0.8091], ["Zr", 0.8686, 0.9588, 0.7053], ["O", 0.1766, 0.9079, 0.8039], ["O", 0.906, 0.8756, 0.4835], ["O", 0.5736, 0.3188, 0.7236], ["O", 0.8225, 0.8181, 0.8571], ["Zr", 0.3553, 0.9231, 0.5516], ["O", 0.4857, 0.8968, 0.766], ["O", 0.2174, 0.2724, 0.6073], ["Zr", 0.1848, 0.6845, 0.5801], ["Zr", 0.8804, 0.3917, 0.7607], ["O", 0.9016, 0.0754, 0.8671], ["Zr", 0.4971, 0.1983, 0.8829], ["O", 0.3842, 0.9669, 0.8417], ["O", 0.1275, 0.6277, 0.4939], ["Zr", 0.5994, 0.3839, 0.5767], ["Zr", 0.417, 0.9017, 0.9081], ["N", 0.4581, 0.7434, 0.6862], ["O", 0.3595, 0.5402, 0.6575], ["Zr", 0.1244, 0.1651, 0.5588], ["Zr", 0.951, 0.2587, 0.8724], ["O", 0.7334, 0.2999, 0.5322], ["Zr", 0.7053, 0.4137, 0.8499], ["Zr", 0.6536, 0.7604, 0.686], ["O", 0.0393, 0.391, 0.79], ["Zr", 0.146, 0.2606, 0.7682], ["Zr", 0.9704, 0.7323, 0.6496], ["O", 0.7657, 0.4824, 0.5884], ["O", 0.7162, 0.615, 0.8263], ["O", 0.4906, 0.1058, 0.7271], ["O", 0.5066, 0.2834, 0.9476], ["O", 0.8736, 0.8981, 0.7714], ["O", 0.8592, 0.2588, 0.8102], ["Zr", 0.8614, 0.0791, 0.7948], ["Zr", 0.0897, 0.478, 0.6588], ["Zr", 0.1566, 0.9428, 0.6311], ["N", 0.0082, 0.0973, 0.7441], ["Zr", 0.9041, 0.8658, 0.555], ["Zr", 0.7015, 0.6525, 0.5714], ["Zr", 0.4306, 0.9277, 0.7008], ["O", 0.9162, 0.569, 0.7692], ["N", 0.8266, 0.8058, 0.678], ["N", 0.6466, 0.322, 0.6396], ["O", 0.7467, 0.7702, 0.5226], ["Zr", 0.3503, 0.8182, 0.802], ["O", 0.0848, 0.3163, 0.7018], ["Zr", 0.8445, 0.7322, 0.7981], ["Zr", 0.367, 0.5064, 0.8227], ["O", 0.5182, 0.9545, 0.5649], ["Zr", 0.8957, 0.3705, 0.5574], ["N", 0.2733, 0.0287, 0.6802], ["N", 0.0497, 0.8977, 0.6856], ["O", 0.1496, 0.6574, 0.6496], ["O", 0.9151, 0.1924, 0.9378], ["O", 0.4583, 0.4007, 0.5249], ["O", 0.7236, 0.4296, 0.7798], ["O", 0.6313, 0.5087, 0.8997], ["O", 0.5001, 0.1801, 0.8117], ["Zr", 0.1003, 0.5587, 0.7875], ["Zr", 0.1135, 0.7898, 0.8626], ["N", 0.057, 0.8197, 0.5928], ["N", 0.2891, 0.4405, 0.9499], ["O", 0.1894, 0.4877, 0.8492], ["O", 0.419, 0.5937, 0.8832], ["N", 0.6135, 0.7649, 0.6133], ["Zr", 0.4273, 0.2657, 0.7572], ["O", 0.5561, 0.5373, 0.607], ["Zr", 0.152, 0.9763, 0.7359], ["N", 0.7313, 0.0909, 0.7475], ["O", 0.5161, 0.1077, 0.6377], ["O", 0.3674, 0.2922, 0.6903], ["Zr", 0.2241, 0.3374, 0.8881], ["O", 0.0904, 0.5957, 0.9787], ["Zr", 0.5772, 0.6565, 0.8657], ["O", 0.1588, 0.1163, 0.4873], ["N", 0.9351, 0.5553, 0.669], ["O", 0.837, 0.5031, 0.9612], ["Zr", 0.648, 0.1677, 0.689], ["Zr", 0.9703, 0.2085, 0.6661], ["Zr", 0.9697, 0.0206, 0.9279], ["O", 0.2874, 0.7827, 0.8689], ["O", 0.9394, 0.5, 0.5175], ["N", 0.4031, 0.366, 0.8743], ["O", 0.6093, 0.6029, 0.9837], ["O", 0.6976, 0.7207, 0.7527], ["O", 0.8334, 0.3139, 0.7032], ["Zr", 0.7186, 0.9371, 0.887], ["Zr", 0.218, 0.0643, 0.8431], ["O", 0.7915, 0.9675, 0.5839], ["Zr", 0.3142, 0.6389, 0.7141], ["O", 0.9909, 0.2472, 0.5317], ["O", 0.2681, 0.6434, 0.7876], ["O", 0.1006, 0.9567, 0.8854], ["O", 0.5806, 0.8264, 0.8787], ["Zr", 0.6337, 0.9565, 0.6122], ["N", 0.945, 0.3432, 0.6233], ["O", 0.4841, 0.6784, 0.8066], ["O", 0.343, 0.5924, 0.5682], ["O", 0.2558, 0.1146, 0.7749], ["O", 0.6248, 0.5572, 0.5189], ["O", 0.8817, 0.4323, 0.8714], ["O", 0.2485, 0.7927, 0.5232], ["N", 0.1114, 0.2172, 0.8436], ["O", 0.4341, 0.338, 0.6075], ["O", 0.143, 0.4975, 0.5901], ["O", 0.2412, 0.2979, 0.5231], ["Zr", 0.9757, 0.5175, 0.923], ["O", 0.0575, 0.0985, 0.6202], ["O", 0.4037, 0.942, 0.4871], ["O", 0.4684, 0.775, 0.9513], ["O", 0.025, 0.0046, 0.5338], ["O", 0.6383, 0.1169, 0.9864], ["O", 0.6075, 0.121, 0.4935], ["O", 0.7029, 0.0262, 0.8306], ["O", 0.029, 0.6687, 0.8969], ["Zr", 0.5049, 0.425, 0.6715], ["O", 0.311, 0.1599, 0.8877], ["Zr", 0.4561, 0.4576, 0.9266], ["N", 0.3087, 0.8143, 0.6072], ["O", 0.5401, 0.4592, 0.8157], ["Zr", 0.3017, 0.414, 0.571], ["Zr", 0.3471, 0.1751, 0.6417], ["Zr", 0.4407, 0.6843, 0.6207], ["O", 0.5431, 0.0333, 0.9063], ["O", 0.4427, 0.5241, 0.7374], ["O", 0.8622, 0.7091, 0.592], ["O", 0.3043, 0.9614, 0.9514], ["O", 0.654, 0.5403, 0.6929], ["N", 0.2906, 0.3617, 0.7815], ["Zr", 0.5818, 0.0395, 0.7828], ["N", 0.6165, 0.938, 0.6825], ["Zr", 0.609, 0.5651, 0.7638], ["O", 0.2858, 0.8261, 0.7351], ["O", 0.8171, 0.1021, 0.6644], ["O", 0.6619, 0.2632, 0.8742]]}, "structure_after_r2scan": {"lattice_angstrom": [[11.361, 0.0, 0.0], [0.0, 11.361, 0.0], [0.0, 0.0, 30.261]], "sites_fractional": [["Ge", 0.0165, 0.0051, 0.4748], ["Ge", 0.2284, 0.2314, 0.4677], ["Ge", 0.0143, 0.5274, 0.4671], ["Ge", 0.222, 0.7326, 0.4682], ["Ge", 0.507, 0.0154, 0.4598], ["Ge", 0.7066, 0.2202, 0.4743], ["Ge", 0.507, 0.4924, 0.4799], ["Ge", 0.7787, 0.7807, 0.4645], ["Ge", 0.119, 0.3758, 0.4239], ["Ge", 0.3763, 0.1378, 0.4187], ["Ge", 0.124, 0.8793, 0.4222], ["Ge", 0.3788, 0.6217, 0.4304], ["Ge", 0.6203, 0.3736, 0.4255], ["Ge", 0.8755, 0.1274, 0.4315], ["Ge", 0.6299, 0.8796, 0.4199], ["Ge", 0.8764, 0.6304, 0.4199], ["Ge", 0.9937, 0.2488, 0.3776], ["Ge", 0.2517, 0.002, 0.3754], ["Ge", 0.0018, 0.7548, 0.374], ["Ge", 0.2536, 0.4994, 0.3783], ["Ge", 0.5025, 0.2576, 0.3736], ["Ge", 0.758, 0.0066, 0.3763], ["Ge", 0.4995, 0.7468, 0.3777], ["Ge", 0.7487, 0.4979, 0.3767], ["Ge", 0.125, 0.125, 0.3285], ["Ge", 0.375, 0.375, 0.3285], ["Ge", 0.125, 0.625, 0.3285], ["Ge", 0.375, 0.875, 0.3285], ["Ge", 0.625, 0.125, 0.3285], ["Ge", 0.875, 0.375, 0.3285], ["Ge", 0.625, 0.625, 0.3285], ["Ge", 0.875, 0.875, 0.3285], ["Ge", 0.0, 0.0, 0.2816], ["Ge", 0.25, 0.25, 0.2816], ["Ge", 0.0, 0.5, 0.2816], ["Ge", 0.25, 0.75, 0.2816], ["Ge", 0.5, 0.0, 0.2816], ["Ge", 0.75, 0.25, 0.2816], ["Ge", 0.5, 0.5, 0.2816], ["Ge", 0.75, 0.75, 0.2816], ["Ge", 0.125, 0.375, 0.2346], ["Ge", 0.375, 0.125, 0.2346], ["Ge", 0.125, 0.875, 0.2346], ["Ge", 0.375, 0.625, 0.2346], ["Ge", 0.625, 0.375, 0.2346], ["Ge", 0.875, 0.125, 0.2346], ["Ge", 0.625, 0.875, 0.2346], ["Ge", 0.875, 0.625, 0.2346], ["Ge", 0.0, 0.25, 0.1877], ["Ge", 0.25, 0.0, 0.1877], ["Ge", 0.0, 0.75, 0.1877], ["Ge", 0.25, 0.5, 0.1877], ["Ge", 0.5, 0.25, 0.1877], ["Ge", 0.75, 0.0, 0.1877], ["Ge", 0.5, 0.75, 0.1877], ["Ge", 0.75, 0.5, 0.1877], ["Ge", 0.125, 0.125, 0.1408], ["Ge", 0.375, 0.375, 0.1408], ["Ge", 0.125, 0.625, 0.1408], ["Ge", 0.375, 0.875, 0.1408], ["Ge", 0.625, 0.125, 0.1408], ["Ge", 0.875, 0.375, 0.1408], ["Ge", 0.625, 0.625, 0.1408], ["Ge", 0.875, 0.875, 0.1408], ["Ge", 0.0006, 0.9982, 0.0905], ["Ge", 0.2511, 0.2476, 0.0927], ["Ge", 0.0004, 0.4956, 0.0921], ["Ge", 0.2536, 0.746, 0.0932], ["Ge", 0.4995, 0.9954, 0.0911], ["Ge", 0.7601, 0.242, 0.0936], ["Ge", 0.503, 0.4926, 0.094], ["Ge", 0.7486, 0.7556, 0.0954], ["Ge", 0.1192, 0.3622, 0.0441], ["Ge", 0.3751, 0.1258, 0.0433], ["Ge", 0.1377, 0.8751, 0.0424], ["Ge", 0.3714, 0.6105, 0.0485], ["Ge", 0.6348, 0.3682, 0.0478], ["Ge", 0.8942, 0.139, 0.0415], ["Ge", 0.6295, 0.8695, 0.0439], ["Ge", 0.8722, 0.6336, 0.0491], ["Ge", 0.0342, 0.2506, 0.9768], ["Ge", 0.2301, 0.0292, 0.9934], ["Ge", 0.0317, 0.7132, 0.0019], ["Ge", 0.2418, 0.4913, 0.9998], ["Ge", 0.5388, 0.2202, 0.0006], ["Ge", 0.7542, 0.0078, 0.0008], ["Ge", 0.5137, 0.7156, 0.0044], ["Ge", 0.7345, 0.522, 0.0036], ["N", 0.1035, 0.1038, 0.9694], ["N", 0.0666, 0.358, 0.9288], ["O", 0.1554, 0.54, 0.7231], ["N", 0.8081, 0.9484, 0.9472], ["Zr", 0.7836, 0.425, 0.648], ["O", 0.2566, 0.0517, 0.5829], ["O", 0.0234, 0.6939, 0.8265], ["Zr", 0.8609, 0.9503, 0.7073], ["O", 0.1718, 0.8952, 0.8069], ["O", 0.9013, 0.8698, 0.4833], ["O", 0.5803, 0.3244, 0.7195], ["O", 0.7661, 0.781, 0.8548], ["Zr", 0.3434, 0.9217, 0.5509], ["O", 0.476, 0.8939, 0.7668], ["O", 0.2045, 0.2731, 0.6101], ["Zr", 0.172, 0.6779, 0.5769], ["Zr", 0.9115, 0.4302, 0.7378], ["O", 0.9079, 0.0711, 0.867], ["Zr", 0.4992, 0.1947, 0.8828], ["O", 0.3762, 0.9572, 0.8441], ["O", 0.1214, 0.6234, 0.4927], ["Zr", 0.587, 0.3789, 0.5713], ["Zr", 0.4108, 0.8809, 0.9096], ["N", 0.447, 0.7394, 0.684], ["O", 0.348, 0.5352, 0.655], ["Zr", 0.111, 0.1595, 0.5601], ["Zr", 0.9551, 0.2586, 0.8728], ["O", 0.7242, 0.2921, 0.5279], ["Zr", 0.7254, 0.3952, 0.8384], ["Zr", 0.6466, 0.7502, 0.6847], ["O", 0.0301, 0.3984, 0.7871], ["Zr", 0.1468, 0.2626, 0.7724], ["Zr", 0.9604, 0.7218, 0.6507], ["O", 0.7554, 0.4724, 0.5826], ["O", 0.7257, 0.5811, 0.8176], ["O", 0.4921, 0.1115, 0.729], ["O", 0.513, 0.2795, 0.9473], ["O", 0.867, 0.8888, 0.7739], ["O", 0.8475, 0.2537, 0.8178], ["Zr", 0.8573, 0.0831, 0.7954], ["Zr", 0.0908, 0.4672, 0.6556], ["Zr", 0.1467, 0.9332, 0.6315], ["N", 0.9954, 0.0848, 0.7448], ["Zr", 0.8943, 0.8576, 0.5552], ["Zr", 0.6909, 0.6452, 0.5699], ["Zr", 0.4248, 0.9237, 0.7009], ["O", 0.9382, 0.5969, 0.7618], ["N", 0.8205, 0.7944, 0.6806], ["N", 0.6365, 0.3136, 0.6341], ["O", 0.7437, 0.7597, 0.5213], ["Zr", 0.3391, 0.8148, 0.802], ["O", 0.0617, 0.3189, 0.7034], ["Zr", 0.8379, 0.7227, 0.7947], ["Zr", 0.3841, 0.5066, 0.8251], ["O", 0.5055, 0.9488, 0.5658], ["Zr", 0.8875, 0.3607, 0.5518], ["N", 0.2634, 0.0243, 0.6818], ["N", 0.0426, 0.8855, 0.6865], ["O", 0.1329, 0.6443, 0.6458], ["O", 0.9151, 0.1955, 0.9378], ["O", 0.4451, 0.3949, 0.5212], ["O", 0.7566, 0.4225, 0.7677], ["O", 0.6474, 0.4984, 0.8912], ["O", 0.4927, 0.1718, 0.8129], ["Zr", 0.1093, 0.558, 0.791], ["Zr", 0.1138, 0.7809, 0.8725], ["N", 0.0437, 0.8119, 0.5936], ["N", 0.3055, 0.4398, 0.9502], ["O", 0.1946, 0.4919, 0.8518], ["O", 0.4431, 0.5955, 0.8832], ["N", 0.6033, 0.7593, 0.6122], ["Zr", 0.4421, 0.2815, 0.7603], ["O", 0.546, 0.5317, 0.6036], ["Zr", 0.1429, 0.9691, 0.7367], ["N", 0.7269, 0.0888, 0.748], ["O", 0.502, 0.0961, 0.64], ["O", 0.3687, 0.2901, 0.6907], ["Zr", 0.2332, 0.3398, 0.8898], ["O", 0.1033, 0.5795, 0.9871], ["Zr", 0.6114, 0.654, 0.862], ["O", 0.1548, 0.1023, 0.4881], ["N", 0.9302, 0.5291, 0.6742], ["O", 0.841, 0.4951, 0.962], ["Zr", 0.648, 0.1678, 0.69], ["Zr", 0.9572, 0.2008, 0.6642], ["Zr", 0.9661, 0.0242, 0.9276], ["O", 0.2872, 0.7694, 0.872], ["O", 0.9309, 0.4947, 0.514], ["N", 0.4111, 0.3691, 0.874], ["O", 0.6054, 0.5948, 0.9792], ["O", 0.692, 0.7047, 0.7504], ["O", 0.822, 0.303, 0.6964], ["Zr", 0.6994, 0.9308, 0.8895], ["Zr", 0.2163, 0.0597, 0.8447], ["O", 0.7812, 0.9579, 0.5836], ["Zr", 0.3151, 0.6282, 0.7143], ["O", 0.9871, 0.2419, 0.5258], ["O", 0.2775, 0.637, 0.7881], ["O", 0.1008, 0.9516, 0.889], ["O", 0.5739, 0.8056, 0.8956], ["Zr", 0.6235, 0.9507, 0.6126], ["N", 0.9359, 0.3297, 0.6176], ["O", 0.5018, 0.6534, 0.8061], ["O", 0.3311, 0.5874, 0.5662], ["O", 0.2375, 0.1048, 0.7782], ["O", 0.6132, 0.5507, 0.5166], ["O", 0.8894, 0.4353, 0.8716], ["O", 0.2362, 0.7917, 0.5218], ["N", 0.1131, 0.2218, 0.8437], ["O", 0.4241, 0.3321, 0.6048], ["O", 0.132, 0.4905, 0.586], ["O", 0.2336, 0.2844, 0.5239], ["Zr", 0.9748, 0.5152, 0.9226], ["O", 0.0476, 0.0886, 0.6202], ["O", 0.3962, 0.9358, 0.4868], ["O", 0.4289, 0.7689, 0.9616], ["O", 0.0125, 0.9999, 0.5345], ["O", 0.639, 0.1088, 0.9861], ["O", 0.601, 0.1128, 0.4915], ["O", 0.7005, 0.0112, 0.8307], ["O", 0.0242, 0.6951, 0.921], ["Zr", 0.4951, 0.4185, 0.6669], ["O", 0.31, 0.166, 0.8868], ["Zr", 0.4757, 0.4604, 0.9248], ["N", 0.2944, 0.8087, 0.6056], ["O", 0.5406, 0.4156, 0.8024], ["Zr", 0.2906, 0.4077, 0.5693], ["Zr", 0.3386, 0.1703, 0.6434], ["Zr", 0.4287, 0.6811, 0.6188], ["O", 0.5414, 0.023, 0.9043], ["O", 0.4442, 0.5126, 0.7325], ["O", 0.8497, 0.6972, 0.594], ["O", 0.304, 0.9699, 0.9478], ["O", 0.6515, 0.5362, 0.686], ["N", 0.2897, 0.3609, 0.783], ["Zr", 0.577, 0.0359, 0.7829], ["N", 0.6096, 0.9286, 0.6832], ["Zr", 0.6174, 0.5391, 0.7571], ["O", 0.2788, 0.8206, 0.7358], ["O", 0.8102, 0.0894, 0.6637], ["O", 0.6565, 0.2625, 0.8713]]}, "definitions": "The barrier for holes is the channel's valence edge less the insulator's, and that for electrons is the insulator's conduction edge less the channel's. By our own rule, the glass's valence edge passes over one filled level for every 20 anions, which in oxides usually puts it 0.2 to 0.7 eV under the highest, and with nitrogen can put it further. Its conduction edge passes over up to as many empty levels that are spread over fewer than ten atoms.", "run_times": ["r²SCAN and HSE06 on the channel's crystal in our DFT code (8 atoms): 44 s on 16 vCPUs (Intel Xeon).", "melt, quench and vibrations of the glass with PET-MAD, 6 runs (101 atoms): 2,112 to 2,162 s each on 4 vCPUs (AMD EPYC).", "r²SCAN relaxation of the glass in our DFT code, 6 runs (101 atoms): 88 to 740 s each on 16 vCPUs (AMD EPYC).", "levels of the glass in our DFT code, once with HSE06 and twice with dielectric-dependent PBE0, 6 runs (101 atoms): 194 to 850 s each on 16 vCPUs (AMD EPYC, Intel Xeon).", "melt and quench of the insulator on the channel with PET-MAD, 10 runs (229 atoms): 577 to 1,479 s each on 16 vCPUs (AMD EPYC, Intel Xeon).", "r²SCAN relaxation of the stack in our DFT code, 10 runs (229 atoms): 229 to 652 s each on 16 vCPUs (AMD EPYC, Intel Xeon)."]}